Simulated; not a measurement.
{"formula": "ScAu4Si2", "space_group": "Cmmm", "property": "Mössbauer parameters", "of": {"nucleus": "197Au"}, "method": {"name": "r²SCAN", "program": "dft", "known_error": "Those of linear gold(I) were 11 to 38% too small, and those of square-planar gold(III) up to 1.9 mm/s off, most of all where the measured one is near zero."}, "notes": ["Spin–orbit coupling is left out, which can move the gradients at and beside Au. In our tests it moved some heavy elements' by next to nothing, and Bi's in Bi₂Se₃ by over half."], "values": {"sites": {"Au1": {"isomer_shift_mm_per_s": null, "quadrupole_splitting_mm_per_s": 0.49, "Vzz_1e21_V_per_m2": 4.45, "asymmetry": 0.54, "Vzz_axis": "along a"}, "Au2": {"isomer_shift_mm_per_s": null, "quadrupole_splitting_mm_per_s": -0.6, "Vzz_1e21_V_per_m2": -5.61, "asymmetry": 0.06, "Vzz_axis": "along a"}}}, "structure": {"cell": {"a": 4.228, "b": 13.826, "c": 4.22}, "sites": [["Sc", "2a", 0, 0, 0], ["Au", "4i", 0, 0.3292, 0], ["Au", "4j", 0, 0.1699, 0.5], ["Si", "4j", 0, 0.4185, 0.5]], "relaxed_in": "r²SCAN", "starting_structure": "a calculated one from the Alexandria database"}, "ground_state": {"method": "r²SCAN", "program": "dft", "energy_above_hull_meV_per_atom": 80, "magnetic_order": "none"}, "notes_on_the_results": {"notes": ["The parameters are for atoms at rest. Velocities are for the γ ray of 77.3 keV. The splitting has the sign of eQVzz, for the ground level's tabulated quadrupole moment Q of +547 mb (Stone, IAEA, INDC(NDS)-0833, 2021). A site's number counts its element's sites in the structure's order.", "At Au1 the isomer shift comes out as +1.67 mm/s.", "At Au2 the isomer shift comes out as +1.66 mm/s.", "By Löwdin's projections in the DFT code, Au1's d orbitals hold 9.66 electrons, and dxy + dx²−y² − (dxz + dyz)/2 − dz² is −0.09, with z along the axis of Vzz; Au2's d orbitals hold 9.65 electrons, and dxy + dx²−y² − (dxz + dyz)/2 − dz² is +0.08, with z along the axis of Vzz. These counts move charge from anions to cations, so they compare only between sites with like neighbours, and to about 0.03 electron. A positive imbalance makes Vzz more positive, but uneven p orbitals, which aren't counted, often outweigh it.", "The isomer shift is against a source in Pt, from the density at the nucleus by a straight line that is fitted to the measured shifts of 12 sites. It misses those by nearly a fifth of their range, so the shift isn't given as a value."]}, "run_times": {"this_property": ["r²SCAN single point with electric field gradients (7 atoms, 3,234 k-points): 2.4 min on 4 vCPUs (Intel Xeon).", "r²SCAN single point with electric field gradients on a coarser k-mesh as a check (7 atoms, 1,500 k-points): 56 s on 4 vCPUs (Intel Xeon).", "r²SCAN single point (7 atoms, 720 k-points): 23 s on 4 vCPUs (Intel Xeon).", "Together these used 15 vCPU-minutes."]}}